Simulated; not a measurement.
{"formula": "CaSi(BO3)2", "space_group": "R-3", "property": "point defect", "of": {"defect": "Si on B's site"}, "method": {"name": "r²SCAN supercell at one k-point, searched from several starting structures in PBEsol, corrected for its size, and set against HSE06's band edges", "program": "VASP 6.6.1, with our DFT code for the band edges and the permittivity, and pydefect 0.10.1 for the correction"}, "notes": ["Charges from +1 to −1 were calculated, in a supercell of 110 atoms whose images lie 10.6 Å apart. There, at one mean-value k-point, away from Γ, VASP relaxed ten defect structures with PBEsol, and then, with r²SCAN, the best at each charge that the defect held. A relaxation stops, often at its first step in the second functional, once it is predicted to gain under 4 meV more in the first or 8 meV in the second, and that gain is counted. One that runs out of steps may have up to 50 meV left. The size correction (after Kumagai and Oba) uses a static permittivity of 7.3 to 9.0 by axis.", "The remaining notes are on the crystal's structure and ground state.", "The gap in r²SCAN is typically 20 to 30% too narrow, by our tests."], "caution": "Some of these results are doubtful; see the notes after them.", "structure": {"cell": {"a": 4.616, "c": 15.314}, "sites": [["Ca", "3a", 0, 0, 0], ["Si", "3b", 0, 0, 0.5], ["B", "6c", 0, 0, 0.2307], ["O", "18f", 0.0102, 0.4048, 0.9016]], "relaxed_in": "r²SCAN", "starting_structure": "a calculated one from the Open Quantum Materials Database"}, "values": {"host_band_gap_eV": 7.85, "stable_charges": [1, -1], "transition_levels": [{"charges": "+1/-1", "above_valence_band_eV": 5.84, "below_conduction_band_eV": 2.01}], "formation_energy_with_fermi_level_at_valence_band_top_eV": {"+1": -2.86, "0": 3.15, "-1": 8.82}, "formation_energy_with_fermi_level_in_mid_gap_eV": 1.06, "growth_for_these_energies": {"favours_the_defect": "most", "chemical_potentials_from_elements_at_0_K_eV": {"Si": -0.5, "B": -0.16}, "in_equilibrium_with": ["the phases into which the crystal would decompose, in its place", "solid CaB₂O₄ from the Materials Project", "solid CaSi₂B₂O₈ from the Materials Project", "solid B₆O from the Materials Project", "solid Ca₂SiB₂O₇ from the Materials Project"]}, "opposite_growth": {"chemical_potentials_from_elements_at_0_K_eV": {"Si": -6.95, "B": -4.95}, "in_equilibrium_with": ["the phases into which the crystal would decompose, in its place", "O₂ gas at 1000 K and 1 bar", "solid CaB₂O₄ from the Materials Project", "solid CaSi₂B₂O₈ from the Materials Project", "solid Ca₂B₆O₁₁ from the Materials Project"], "adds_to_formation_energy_eV": 1.66}, "capture_of_a_carrier": {"charge_before": -1, "captures": "hole", "zero_phonon_line_eV": 5.67, "relaxation_energy_eV": 1.61, "mean_phonon_energy_meV": 83, "huang_rhys_factor": 19.4, "classical_barrier_to_nonradiative_capture_eV": 2.58, "emission_peak_if_radiative_eV": 4.07, "emission_width_at_300_K_eV": 0.89}}, "ground_state": {"method": "r²SCAN", "program": "our DFT code", "energy_above_hull_meV_per_atom": 68, "magnetic_order": "none"}, "notes_on_the_results": {"notes": ["Aligned by the mean electrostatic potential, HSE06's valence-band top lies 0.89 eV below r²SCAN's, and its conduction-band bottom 0.22 eV above r²SCAN's, whose gap is 6.74 eV with the supercell's settings. Unless it is said below, a deep level stays put while those edges move, so its depth changes by that edge's shift.", "The level (+1/−1) takes more than one electron at once (negative U), and there the charge 0 lies 0.17 eV higher.", "At a charge of +1, it has 5 O at 1.66 to 2.00 Å, where B had 3 O at 1.37 Å, and lies 0.6 Å off the site. At a charge of −1, it has 3 O at 1.66 Å, where B had 3 O at 1.37 Å, and lies 0.6 Å off the site.", "These energies put the crystal 68 meV per atom above its competing phases of other formulas, so it is taken as level with them, which narrows the chemical potentials' range or fixes them.", "At a charge of −1 the defect can capture a hole from the valence-band top, which frees 5.67 eV. The atoms then move, by 2.6 amu^½ Å in mass-weighted distance, and give 1.61 eV to phonons, so the emission peaks at 4.07 eV. Of that relaxation, 0.42 eV is the correction for the cell's size, mostly for the ions' polarisation beyond it. The motion and its forces are only those within the cell. By the forces that set off that motion, the phonons' mean energy is 83 meV, and so the Huang–Rhys factor is 19. That makes the band 0.86 eV wide at half its height in the cold, and 0.89 eV at 300 K. The two states' parabolas cross 2.6 eV up, which is the classical barrier to capture without light. Any error in HSE06's gap passes into these energies. This capture is at the level (0/−1), 5.67 eV above the valence-band top and 2.18 eV below the conduction-band bottom. That isn't among the levels above, since the state at a charge of 0 misses being stable by 0.17 eV where it comes nearest. In that state, with one unpaired electron and 48% of the atoms' spin on one Si, it has 3 O at 1.61 Å, where B had 3 O at 1.37 Å, and lies 0.5 Å off the site. Stiff modes rule the phonons' mean energy, so the Huang–Rhys factor is a lower bound. The hole is taken from its band's edge, though by this method it first traps itself in this crystal, by 0.94 eV, which would lower the zero-phonon line by as much. In our tests in GaN, this method's emission peaks were 0.15 to 0.9 eV too low.", "O₂ is taken as no richer than at 1000 K and 1 bar, and all else is at 0 K. With the Fermi level less than 2.86 eV above the valence-band top its energy is below zero, so it would form until it had pushed the Fermi level back. No growth is in equilibrium with so unstable a crystal. Its own atoms' chemical potentials are on average 0.07 eV higher than those that are used, and one element's may be many times that, which would shift the formation energies, but not the levels.", "Only the nearest neighbours are listed, so longer bonds may be left out. HSE06 often makes so wide a gap too narrow, by a few tenths of an eV or, in the widest, by over 2 eV, so levels may lie further from one edge or both than is given, and one just inside the true gap may be missed. The edges' error also passes into the formation energies of charged states, and of those with a shallow or localised carrier."], "on_the_method": {"known_error": "This sort of defect wasn't checked systematically, but donors' levels deeper than 0.1 eV were 0.4 eV from measured ones on average, and anion vacancies' 0.6 eV; formation energies were 0.5 eV off for Schottky and Frenkel pairs, nearly all in halides, and a like calculation of neutral oxygen vacancies was 0.8 eV off."}}, "run_times": {"this_property": ["Our DFT code, r²SCAN single point (10 atoms, 100 k-points): 5 s on 4 vCPUs (AMD EPYC).", "Our DFT code, HSE06 single point with band energies (10 atoms, 4×4×4 k-mesh, bands at 2 k-points): 29 s on 16 vCPUs (AMD EPYC).", "Our DFT code, r²SCAN single point with band energies (10 atoms, 200 k-points, bands at 4 k-points): 9 s on 4 vCPUs (AMD EPYC).", "Our DFT code, r²SCAN DFPT Γ-point phonons, permittivity and Born charges with their ground state (10 atoms, 100 k-points, further k-points of its own for the field's response): 13 s on 16 vCPUs (AMD EPYC).", "pydefect, finite-size charge corrections, 10 runs: 2 to 3 s each on 4 vCPUs (AMD EPYC), summing to 27 s.", "Its runs, timed or not, include those on the perfect crystal, and any on an element, but not those behind its hull of competing phases."]}}